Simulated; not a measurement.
{"formula": "Na2CeGeTe4", "space_group": "P2/m", "property": "effective masses", "method": {"name": "r²SCAN+rVV10 without spin–orbit coupling or phonons, as the bare bands' conductivity masses, averaged over each edge's carriers at 300 K", "program": "The DFT code and BoltzTraP2 26.3.1"}, "notes": ["A carrier's mass is the harmonic mean over directions.", "The distance to the next band is the least at one k-point, among the states within 0.1 eV of the edge.", "Spin–orbit coupling on its heavy atoms can change the masses markedly.", "Values are capped at 50 mₑ. A heavier mass is only rough, and the interpolation's noise can make it far too light.", "Coordinates of k are in the reciprocal axes of the conventional cell.", "The remaining notes are on the crystal's structure and ground state.", "r²SCAN leaves the 4f electron of trivalent Ce at the Fermi level, which can make an insulator a metal. A partly filled 4f shell has several states in r²SCAN, and a calculation can end in one that is up to 0.1 eV per atom above the lowest."], "caution": "Some of these results are doubtful; see the notes after them.", "values": {"electron_mass_mₑ": 28, "electron_masses_by_direction_mₑ": {"along b": 9.9, "at 14° from the normal to the bc plane": "over 50", "at 14° from c": "over 50"}, "electron_density_of_states_mass_mₑ": 30, "effective_density_of_conduction_states_at_300_K_per_cm3": 4.1e+21, "conduction_bottom_at": "zone-boundary point k = (0.5, 0.5, −0.5)", "distance_to_the_next_conduction_band_eV": 0.0, "hole_mass_mₑ": 0.81, "hole_masses_by_direction_mₑ": {"along b": 0.42, "at 14° from [101]": 0.95, "at 14° from [10−1]": 3.4}, "hole_density_of_states_mass_mₑ": 3.7, "effective_density_of_valence_states_at_300_K_per_cm3": 1.8e+20, "valence_top_at": "near k = (0.33, 0.17, 0.17)", "distance_to_the_next_valence_band_eV": 0.42}, "structure": {"cell": {"a": 7.656, "b": 4.414, "c": 7.688, "beta": 108.82}, "sites": [["Na", "1a", 0, 0, 0], ["Na", "1e", 0.5, 0.5, 0], ["Ce", "1f", 0, 0.5, 0.5], ["Ge", "1g", 0.5, 0, 0.5], ["Te", "2m", 0.2514, 0, 0.7322], ["Te", "2n", 0.2615, 0.5, 0.2745]], "relaxed_in": "r²SCAN+rVV10", "starting_structure": "a calculated one from the Alexandria database"}, "ground_state": {"method": "r²SCAN+rVV10", "program": "dft", "energy_above_hull_meV_per_atom": 83, "magnetic_order": "none"}, "notes_on_the_results": {"notes": ["Electrons, whose edge lies at the zone-boundary point k = (0.5, 0.5, −0.5): 9.89 mₑ along b, 360 at 14° from the normal to the bc plane and 680 at 14° from c, with a harmonic mean of 28.5. Their density-of-states mass, with all bands and valleys, is 29.8 mₑ. At the edge's own wavevector, the next band lies 0.02 eV higher. Among the states within 0.1 eV of the edge, that vertical distance falls to zero.", "HSE06 puts the conduction bottom at zone-boundary point k = (0.5, 0.5, 0), so the electrons' masses may differ from these.", "HSE06 puts the valence top at zone-boundary point k = (0, 0.5, 0), so the holes' masses may differ from these.", "The gap of these bands, 0.36 eV, is well under HSE06's with spin–orbit coupling, 0.67, so their edges may be other states than the real ones, or have other shapes.", "The conduction band may be cerium's 4f, which r²SCAN misplaces.", "The remaining notes are on the crystal's structure and ground state.", "In r²SCAN+rVV10, a gap as narrow as this crystal's is often half the real one, or less.", "Its Ce comes out tetravalent, with no moment, which is doubtful in a compound without N, O, F or Cl: in our tests Ce was trivalent in all 30 such compounds that had a gap and a measured structure, though most of their formulas ask for that. So the real crystal, if it exists, may have moments on Ce, and then a narrower gap or none, whatever the method's usual error."], "on_the_method": {"known_error": "We have no test on bands as narrow as its electrons', whose masses depend strongly on the functional, and whose real carriers often hop as small polarons."}}, "run_times": {"this_property": ["r²SCAN+rVV10 single point with band energies, 5 runs (8 atoms, 96 k-points): from 14 s (bands at 72 k-points) to 33 s (bands at 269 k-points) on 16 vCPUs (Intel Xeon), summing to 1.7 min.", "r²SCAN+rVV10 single point with band energies (8 atoms, 96 k-points, bands at 1 k-point): 18 s on 4 vCPUs (Intel Xeon).", "BoltzTraP2, band interpolation and Boltzmann transport (8 atoms, 8 bands, 589 irreducible k-points): 7 s on 4 vCPUs (Intel Xeon).", "Together these used 28 vCPU-minutes."]}}